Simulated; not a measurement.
{"series": "The ions of TiH3X, in the gas", "what_changes": "the ligand X", "about": "These values are gathered from the members' own records, and the series may have further members that aren't given here. A pair of members is compared in the methods that have both. The methods disagree on it if two put it in opposite orders, each by more than any stated margin, and it's otherwise too close to tell if one is within that margin. Signs are counted likewise. A percentage is null where the mean size is within the margin. Agreement between methods doesn't show that they're right.", "quantities": [{"quantity": "the vertical ionisation energy, in eV", "methods_and_checks": ["Single points in PySCF, in a triple-zeta basis with diffuse functions (quadruple zeta for CCSD(T)), on ωB97X-D3(BJ) structures, with a shared spin–orbit shift and, unless the value is vertical, zero-point energy. A member may never have been made. The check that follows covers only the members that are marked as within it. On 24 measured vertical ionisation energies of transition metals' compounds (d⁰ and d¹⁰ halides and oxides, metallocenes and two carbonyls), ωB97M-V is off by a mean of 0.22 eV (2.3%), which passes the limit of 5% that was set beforehand, as do its trends."], "members": [{"member": "TiCpH3 (X = Cp)", "ωB97M-V": 9.72, "PBE0-D3(BJ)": 9.61, "r²SCAN-D4": 9.53, "B2GP-PLYP-D3(BJ)": 9.82, "CCSD(T)": 9.83}, {"member": "Ti(MeCp)H3 (X = MeCp, methylcyclopentadienyl)", "ωB97M-V": 9.33, "PBE0-D3(BJ)": 9.26, "r²SCAN-D4": 9.18, "B2GP-PLYP-D3(BJ)": 9.43, "CCSD(T)": 9.47}, {"member": "Ti(C5Me5)H3 (X = C5Me5, pentamethylcyclopentadienyl)", "ωB97M-V": 8.44, "PBE0-D3(BJ)": 8.31, "r²SCAN-D4": 8.2, "B2GP-PLYP-D3(BJ)": 8.53}, {"member": "TiH4 (X = H)", "note": "In the reference determinant of B2GP-PLYP-D3(BJ), TiH4⁺ at the neutral's structure is a mixture of spins (⟨S²⟩ is 1.11, against 0.75 for a pure doublet), which makes B2GP-PLYP-D3(BJ) less sure.", "ωB97M-V": 11.29, "PBE0-D3(BJ)": 11.07, "r²SCAN-D4": 11.02, "B2GP-PLYP-D3(BJ)": 11.49, "CCSD(T)": 11.23}, {"member": "TiH3Cl (X = Cl)", "ωB97M-V": 11.52, "PBE0-D3(BJ)": 11.25, "r²SCAN-D4": 11.12, "B2GP-PLYP-D3(BJ)": 11.43, "CCSD(T)": 11.38}, {"member": "TiH3(SH) (X = SH, sulfanyl)", "ωB97M-V": 10.49, "PBE0-D3(BJ)": 10.4, "r²SCAN-D4": 10.35, "B2GP-PLYP-D3(BJ)": 10.52, "CCSD(T)": 10.56}], "agreement": {"margin": 0.05, "all methods": {"on_each_member's_sign": {"agree": 6, "disagree": 0}, "on_each_pair's_order": {"agree": 14, "disagree": 1}}, "PBE0-D3(BJ) against ωB97M-V": {"on_each_member's_sign": {"agree": 6, "disagree": 0}, "on_each_pair's_order": {"agree": 15, "disagree": 0}, "mean_difference": -0.148, "mean_absolute_difference_as_percent_of_the_mean_size": 1.5, "mean_absolute_difference_in_changes_between_members_as_percent_of_their_mean_size": 6.4}, "r²SCAN-D4 against ωB97M-V": {"on_each_member's_sign": {"agree": 6, "disagree": 0}, "on_each_pair's_order": {"agree": 15, "disagree": 0}, "mean_difference": -0.232, "mean_absolute_difference_as_percent_of_the_mean_size": 2.3, "mean_absolute_difference_in_changes_between_members_as_percent_of_their_mean_size": 7.8}, "B2GP-PLYP-D3(BJ) against ωB97M-V": {"on_each_member's_sign": {"agree": 6, "disagree": 0}, "on_each_pair's_order": {"agree": 14, "disagree": 1}, "mean_difference": 0.0717, "mean_absolute_difference_as_percent_of_the_mean_size": 1.0, "mean_absolute_difference_in_changes_between_members_as_percent_of_their_mean_size": 7.6}, "CCSD(T) against ωB97M-V": {"on_each_member's_sign": {"agree": 5, "disagree": 0}, "on_each_pair's_order": {"agree": 10, "disagree": 0}, "mean_difference": 0.024, "mean_absolute_difference_as_percent_of_the_mean_size": 1.0, "mean_absolute_difference_in_changes_between_members_as_percent_of_their_mean_size": 12.3}}}, {"quantity": "the adiabatic ionisation energy, in eV", "methods_and_checks": ["Single points in PySCF, in a triple-zeta basis with diffuse functions (quadruple zeta for CCSD(T)), on ωB97X-D3(BJ) structures, with a shared spin–orbit shift and, unless the value is vertical, zero-point energy. A member may never have been made. Each ion has the lowest form that any start reached. Other isomers weren't searched for, and may lie lower. The check that follows covers only the members that are marked as within it. On 23 measured adiabatic ionisation energies of transition metals' compounds (small oxides, carbonyls, Cp compounds and three monofluorides), ωB97M-V is off by a mean of 0.22 eV (2.9%), which passes the limit of 5% that was set beforehand, as do its trends."], "members": [{"member": "TiCpH3 (X = Cp)", "note": "TiCpH3⁺ has 1 new H–H contact at a bonding distance (0.79 Å). So this value isn't comparable with an intact ion's.", "ωB97M-V": 6.69, "PBE0-D3(BJ)": 6.57, "r²SCAN-D4": 6.74, "B2GP-PLYP-D3(BJ)": 6.78, "CCSD(T)": 6.86}, {"member": "Ti(MeCp)H3 (X = MeCp, methylcyclopentadienyl)", "note": "Ti(MeCp)H3⁺ has 1 new C–H contact at a bonding distance (1.13 Å). So this value isn't comparable with an intact ion's.", "ωB97M-V": 7.59, "PBE0-D3(BJ)": 7.53, "r²SCAN-D4": 7.65, "B2GP-PLYP-D3(BJ)": 7.85, "CCSD(T)": 7.89}, {"member": "Ti(C5Me5)H3 (X = C5Me5, pentamethylcyclopentadienyl)", "note": "Ti(C5Me5)H3⁺ has 1 new C–H contact at a bonding distance (1.14 Å). So this value isn't comparable with an intact ion's.", "ωB97M-V": 7.07, "PBE0-D3(BJ)": 7.0, "r²SCAN-D4": 7.1, "B2GP-PLYP-D3(BJ)": 7.33}, {"member": "TiH4 (X = H)", "note": "TiH4⁺ has 2 new H–H contacts at a bonding distance (0.81 Å). So this value isn't comparable with an intact ion's. ωB97M-V is 0.39 eV from CCSD(T) for this value, so the main value is unsure. In ωB97M-V, TiH4⁺ is a mixture of spins (⟨S²⟩ is 1.00, against 0.75 for a pure doublet), and no energy is corrected for that. Its own record has more doubts.", "ωB97M-V": 7.27, "PBE0-D3(BJ)": 7.21, "r²SCAN-D4": 7.54, "B2GP-PLYP-D3(BJ)": 7.34, "CCSD(T)": 7.67}, {"member": "TiH3Cl (X = Cl)", "note": "TiH3Cl⁺ has 1 new H–H contact at a bonding distance (0.77 Å). So this value isn't comparable with an intact ion's.", "ωB97M-V": 7.72, "PBE0-D3(BJ)": 7.66, "r²SCAN-D4": 7.85, "B2GP-PLYP-D3(BJ)": 7.75, "CCSD(T)": 7.87}, {"member": "TiH3(SH) (X = SH, sulfanyl)", "note": "TiH3(SH)⁺ has 1 new H–H contact at a bonding distance (0.77 Å). So this value isn't comparable with an intact ion's.", "ωB97M-V": 7.51, "PBE0-D3(BJ)": 7.44, "r²SCAN-D4": 7.62, "B2GP-PLYP-D3(BJ)": 7.56, "CCSD(T)": 7.68}], "agreement": {"margin": 0.05, "all methods": {"on_each_member's_sign": {"agree": 6, "disagree": 0}, "on_each_pair's_order": {"agree": 11, "disagree": 1, "too_close_to_tell": 3}}, "PBE0-D3(BJ) against ωB97M-V": {"on_each_member's_sign": {"agree": 6, "disagree": 0}, "on_each_pair's_order": {"agree": 15, "disagree": 0}, "mean_difference": -0.0733, "mean_absolute_difference_as_percent_of_the_mean_size": 1.0, "mean_absolute_difference_in_changes_between_members_as_percent_of_their_mean_size": 4.9}, "r²SCAN-D4 against ωB97M-V": {"on_each_member's_sign": {"agree": 6, "disagree": 0}, "on_each_pair's_order": {"agree": 14, "disagree": 0, "too_close_to_tell": 1}, "mean_difference": 0.108, "mean_absolute_difference_as_percent_of_the_mean_size": 1.5, "mean_absolute_difference_in_changes_between_members_as_percent_of_their_mean_size": 21.4}, "B2GP-PLYP-D3(BJ) against ωB97M-V": {"on_each_member's_sign": {"agree": 6, "disagree": 0}, "on_each_pair's_order": {"agree": 13, "disagree": 1, "too_close_to_tell": 1}, "mean_difference": 0.127, "mean_absolute_difference_as_percent_of_the_mean_size": 1.7, "mean_absolute_difference_in_changes_between_members_as_percent_of_their_mean_size": 25.9}, "CCSD(T) against ωB97M-V": {"on_each_member's_sign": {"agree": 5, "disagree": 0}, "on_each_pair's_order": {"agree": 8, "disagree": 0, "too_close_to_tell": 2}, "mean_difference": 0.238, "mean_absolute_difference_as_percent_of_the_mean_size": 3.2, "mean_absolute_difference_in_changes_between_members_as_percent_of_their_mean_size": 26.5}}}, {"quantity": "the adiabatic electron affinity, in eV", "methods_and_checks": ["Single points in PySCF, in a triple-zeta basis with diffuse functions (quadruple zeta for CCSD(T)), on ωB97X-D3(BJ) structures, with a shared spin–orbit shift and, unless the value is vertical, zero-point energy. A member may never have been made. Each ion has the lowest form that any start reached. Other isomers weren't searched for, and may lie lower. The check that follows covers only the members that are marked as within it. On 36 measured adiabatic electron affinities of transition metals' compounds (mostly oxides and carbonyls, with only two halides), ωB97M-V is off by a mean of 0.20 eV (9.8%), which passes the limit of 12% that was set beforehand, as do its trends."], "members": [{"member": "TiCpH3 (X = Cp)", "ωB97M-V": 1.26, "PBE0-D3(BJ)": 1.17, "r²SCAN-D4": 1.09, "B2GP-PLYP-D3(BJ)": 0.99, "CCSD(T)": 1.08}, {"member": "Ti(MeCp)H3 (X = MeCp, methylcyclopentadienyl)", "ωB97M-V": 1.21, "PBE0-D3(BJ)": 1.1, "r²SCAN-D4": 1.02, "B2GP-PLYP-D3(BJ)": 0.92, "CCSD(T)": 1.02}, {"member": "Ti(C5Me5)H3 (X = C5Me5, pentamethylcyclopentadienyl)", "ωB97M-V": 1.09, "PBE0-D3(BJ)": 0.98, "r²SCAN-D4": 0.89, "B2GP-PLYP-D3(BJ)": 0.78}, {"member": "TiH4 (X = H)", "note": "It's within the check.", "ωB97M-V": 1.79, "PBE0-D3(BJ)": 1.72, "r²SCAN-D4": 1.55, "B2GP-PLYP-D3(BJ)": 1.63, "CCSD(T)": 1.69}, {"member": "TiH3Cl (X = Cl)", "ωB97M-V": 2.11, "PBE0-D3(BJ)": 2.01, "r²SCAN-D4": 1.79, "B2GP-PLYP-D3(BJ)": 1.91, "CCSD(T)": 1.94}, {"member": "TiH3(SH) (X = SH, sulfanyl)", "ωB97M-V": 2.03, "PBE0-D3(BJ)": 1.93, "r²SCAN-D4": 1.72, "B2GP-PLYP-D3(BJ)": 1.8, "CCSD(T)": 1.87}], "agreement": {"margin": 0.05, "all methods": {"on_each_member's_sign": {"agree": 6, "disagree": 0}, "on_each_pair's_order": {"agree": 14, "disagree": 0, "too_close_to_tell": 1}}, "PBE0-D3(BJ) against ωB97M-V": {"on_each_member's_sign": {"agree": 6, "disagree": 0}, "on_each_pair's_order": {"agree": 14, "disagree": 0, "too_close_to_tell": 1}, "mean_difference": -0.0967, "mean_absolute_difference_as_percent_of_the_mean_size": 6.1, "mean_absolute_difference_in_changes_between_members_as_percent_of_their_mean_size": 3.2}, "r²SCAN-D4 against ωB97M-V": {"on_each_member's_sign": {"agree": 6, "disagree": 0}, "on_each_pair's_order": {"agree": 14, "disagree": 0, "too_close_to_tell": 1}, "mean_difference": -0.238, "mean_absolute_difference_as_percent_of_the_mean_size": 15.1, "mean_absolute_difference_in_changes_between_members_as_percent_of_their_mean_size": 14.2}, "B2GP-PLYP-D3(BJ) against ωB97M-V": {"on_each_member's_sign": {"agree": 6, "disagree": 0}, "on_each_pair's_order": {"agree": 14, "disagree": 0, "too_close_to_tell": 1}, "mean_difference": -0.243, "mean_absolute_difference_as_percent_of_the_mean_size": 15.4, "mean_absolute_difference_in_changes_between_members_as_percent_of_their_mean_size": 13.1}, "CCSD(T) against ωB97M-V": {"on_each_member's_sign": {"agree": 5, "disagree": 0}, "on_each_pair's_order": {"agree": 9, "disagree": 0, "too_close_to_tell": 1}, "mean_difference": -0.16, "mean_absolute_difference_as_percent_of_the_mean_size": 9.5, "mean_absolute_difference_in_changes_between_members_as_percent_of_their_mean_size": 7.8}}}, {"quantity": "the peak of the total cross section for ionisation by electrons, in Å²", "methods_and_checks": ["The binary-encounter-Bethe (BEB) model, on PySCF's Hartree–Fock orbitals with its threshold moved to DFT's ionisation energy, or on G₀W₀'s levels from ωB97X-D3(BJ). Both have core potentials beyond Ne. On 1 measured peak cross section of a transition metal's compound, BEB on Hartree–Fock's levels is off by 0.30 Å² (2.0%), but that is too few to judge."], "members": [{"member": "TiCpH3 (X = Cp)", "BEB on Hartree–Fock's levels": 15.1, "BEB on G₀W₀'s levels": 16.9}, {"member": "Ti(MeCp)H3 (X = MeCp, methylcyclopentadienyl)", "BEB on Hartree–Fock's levels": 17.5, "BEB on G₀W₀'s levels": 19.8}, {"member": "Ti(C5Me5)H3 (X = C5Me5, pentamethylcyclopentadienyl)", "BEB on Hartree–Fock's levels": 27.9, "BEB on G₀W₀'s levels": 31.8}, {"member": "TiH4 (X = H)", "BEB on Hartree–Fock's levels": 5.97, "BEB on G₀W₀'s levels": 5.9}, {"member": "TiH3Cl (X = Cl)", "BEB on Hartree–Fock's levels": 7.99, "BEB on G₀W₀'s levels": 8.48}, {"member": "TiH3(SH) (X = SH, sulfanyl)", "BEB on Hartree–Fock's levels": 8.64, "BEB on G₀W₀'s levels": 9.48}], "agreement": {"BEB on G₀W₀'s levels against BEB on Hartree–Fock's levels": {"on_each_member's_sign": {"agree": 6, "disagree": 0}, "on_each_pair's_order": {"agree": 15, "disagree": 0}, "mean_difference": 1.54, "mean_absolute_difference_as_percent_of_the_mean_size": 11.3, "mean_absolute_difference_in_changes_between_members_as_percent_of_their_mean_size": 18.1}}}, {"quantity": "the mean static electronic polarisability, in Å³", "methods_and_checks": ["ωB97M-V without its VV10 term, in PySCF, with all electrons in x2c-TZVPPall and diffuse functions. The polarisability is the electronic part alone, from the dipole in small static fields. The check that follows covers only the members that are marked as within it. On 16 measured polarisabilities (of hydrides, halides, three metallocenes and OsO4), ωB97M-V is off by a mean of 0.31 Å³ (3.6%), which passes the limit of 6% that was set beforehand, as do its trends."], "members": [{"member": "TiCpH3 (X = Cp)", "ωB97M-V": 13.9}, {"member": "Ti(MeCp)H3 (X = MeCp, methylcyclopentadienyl)", "ωB97M-V": 15.8}, {"member": "Ti(C5Me5)H3 (X = C5Me5, pentamethylcyclopentadienyl)", "ωB97M-V": 23.2}, {"member": "TiH4 (X = H)", "ωB97M-V": 6.95}, {"member": "TiH3Cl (X = Cl)", "ωB97M-V": 8.55}, {"member": "TiH3(SH) (X = SH, sulfanyl)", "ωB97M-V": 9.86}]}]}